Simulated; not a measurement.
{"formula": "MgMn5Ti(PO4)6", "space_group": "P1", "property": "orbital make-up of the electronic states", "method": {"name": "r²SCAN+U (U = 1.7 eV on Mn and 1.4 eV on Ti), with Löwdin's projections of the states", "program": "our DFT code", "known_error": "In our tests on eleven compounds of Cr to Ni, VASP's U, which acts on other orbitals than our DFT code's, gave the d states 1 to 9 points more of the valence edge, in one made the lowest empty state another band's, and moved the d states' centre up by up to 0.4 eV and the anion's p down by up to 0.6 in the five where those were compared, while another choice of orbitals often changes a share by 10 to 60% of itself."}, "notes": ["Our DFT code projects the states on free atoms' orbitals, made orthogonal by Löwdin's method, and our own script averages over energy, so counts and shares are approximate.", "A shell's centre is the mean energy of the middle 80% of its filled states, over all its element's atoms, and its marks are the means around their 10% and 90% points. Its count includes its share of the bonds, so a formally empty shell has one too.", "What a shell has below the lowest energy that is counted, as in the 2s bands of N, O and F, is left out, so its count can be short.", "Energies are from the valence-band top, and states are counted down to −12 eV. A shell may have gaps between its marks, so its centre is a mean and needn't be a level. Weight in a distant band can pull a mark far out, and the centre too.", "The U lowers the filled states of the shell that it acts on and raises the empty ones, so these figures depend on its size.", "The shares of the highest filled and the lowest empty state are means over any states that are degenerate with them. Those within 0.3 eV can differ, since a flatter band nearby can outweigh that state.", "The rest of the states lies in shells that aren't named, such as most elements' outer s, or in no orbital, as between the atoms. Most metals' empty p shells aren't projected on, so their neighbours' counts and shares take in part of that weight.", "The remaining notes are on the crystal's structure and ground state.", "In our tests on oxides of divalent Mn or Ni, the gap in r²SCAN with a U was mostly too narrow, by up to 1.8 eV.", "r²SCAN+U can choose the wrong magnetic order, or give one to a crystal that really has none."], "caution": "The crystal's structure or ground state is in some doubt; see the notes after the results.", "values": {"filled_shells": {"Mn 3d": {"electrons_per_atom": 5.0, "centre_eV": -3.3, "lower_mark_eV": -6.3, "upper_mark_eV": -1.0}, "Ti 3d": {"electrons_per_atom": 1.9, "centre_eV": -5.45, "lower_mark_eV": -8.8, "upper_mark_eV": -2.5}, "P 3p": {"electrons_per_atom": 1.0, "centre_eV": -6.48, "lower_mark_eV": -7.8, "upper_mark_eV": -3.6}, "O 2p": {"electrons_per_atom": 5.1, "centre_eV": -4.3, "lower_mark_eV": -7.9, "upper_mark_eV": -1.8}}, "shares_within_0.3_eV_of_the_valence_band_top_percent": {"Mn 3d": 60, "O 2p": 32, "P 3p": 1, "Ti 3d": 1, "the rest": 6}, "shares_within_0.3_eV_of_the_conduction_band_bottom_percent": {"Mn 3d": 58, "O 2p": 31, "P 3p": 1, "the rest": 9}, "shares_of_the_highest_filled_state_percent": {"Mn 3d": 60, "O 2p": 33, "P 3p": 1, "the rest": 6}, "shares_of_the_lowest_empty_state_percent": {"Mn 3d": 60, "O 2p": 28, "P 3p": 2, "Ti 3d": 1, "the rest": 10}, "other_spins_edge_below_the_valence_band_top_eV": 0.7, "other_spins_edge_above_the_conduction_band_bottom_eV": 1.72, "top_and_bottom_have_opposite_spins": false}, "structure": {"cell": {"a": 8.461, "b": 8.688, "c": 8.696, "alpha": 60.55, "beta": 59.08, "gamma": 62.25}, "sites": [["Mg", "1a", 0.0022, 0.002, -0.0014], ["Mn", "1a", 0.2102, 0.9625, 0.2299], ["Mn", "1a", 0.262, 0.5867, 0.8907], ["Mn", "1a", 0.3214, 0.2861, 0.4979], ["Mn", "1a", 0.7524, 0.138, 0.3749], ["Mn", "1a", 0.8007, 0.7804, 0.0148], ["Ti", "1a", 0.6885, 0.4967, 0.7118], ["P", "1a", 0.0043, 0.3936, 0.8866], ["P", "1a", -0.0075, 0.1019, 0.6124], ["P", "1a", 0.4872, 0.8823, 0.822], ["P", "1a", 0.4916, 0.5834, 0.4236], ["P", "1a", 0.5236, 0.1782, 0.1189], ["P", "1a", 1.0024, 0.6789, 0.3076], ["O", "1a", 0.0265, 0.5273, 0.9358], ["O", "1a", -0.0128, 0.919, 0.7864], ["O", "1a", 0.1817, 0.53, 0.3277], ["O", "1a", 0.1893, 0.3302, 0.7326], ["O", "1a", 0.1817, 0.1285, 0.5609], ["O", "1a", 0.2799, 0.9434, 0.9565], ["O", "1a", 0.3032, 0.7202, 0.4143], ["O", "1a", 0.3598, 0.1218, 0.1617], ["O", "1a", 0.4916, 0.7155, 0.7938], ["O", "1a", 0.492, 0.5454, 0.6192], ["O", "1a", 0.5097, 0.3722, 0.961], ["O", "1a", 0.5195, 0.3938, 0.4229], ["O", "1a", 0.539, 0.0322, 0.6307], ["O", "1a", 0.5165, 0.2004, 0.2887], ["O", "1a", 0.6268, 0.8231, 0.9163], ["O", "1a", 0.6687, 0.6441, 0.2611], ["O", "1a", 0.7209, 0.0407, 0.0596], ["O", "1a", 0.8198, 0.629, 0.4656], ["O", "1a", 0.8381, 0.4929, 0.8138], ["O", "1a", 0.8265, 0.2626, 0.6781], ["O", "1a", 0.9767, 0.8748, 0.29], ["O", "1a", 0.9743, 0.0907, 0.4532], ["O", "1a", 0.9526, 0.2241, 0.062], ["O", "1a", 1.0101, 0.7168, 0.1053]], "relaxed_in": "r²SCAN+U (U = 1.7 eV on Mn and 1.4 eV on Ti)", "starting_structure": "a calculated one from the Materials Project"}, "ground_state": {"method": "r²SCAN+U", "program": "our DFT code", "energy_above_hull_meV_per_atom": 43, "magnetic_order": "ferrimagnetic", "kind_of_order_is_decided_in_this_method": false}, "notes_on_the_results": {"notes": ["The remaining notes are on the crystal's structure and ground state.", "The crystal's relaxation moved far from the starting structure.", "The magnetic order is undecided, since the lowest states are too close to rank with confidence.", "The electrons with a U may settle in several states, and this is the lowest that a search found in this cell."]}, "run_times": {"this_property": ["Our DFT code, r²SCAN+U single point with density of states (37 atoms, 80 k-points, 576-point k-mesh for the density of states, spin-polarised): 14 min on 16 vCPUs (AMD EPYC)."]}}